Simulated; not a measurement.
{"formula": "Cu6Sn5", "space_group": "C2/c", "property": "the elastic constants, and the bulk, shear and Young's moduli", "method": {"name": "small strains, starting from the crystal as relaxed in PBE", "program": "our DFT code", "run_in": "PBE", "as_run": ["Our DFT code strained the relaxed crystal, in PBE."], "in_general": "The cell is strained slightly along each independent direction, its atoms are relaxed, and the elastic constants are read from the stresses, in the ground state's own method and magnetic order. The moduli are Hill's means for a dense polycrystal at 0 K. They say how a perfect crystal gives at first, and nothing of when it yields or breaks. Our DFT code, VASP or ABINIT gives the forces and stresses, and our own scripts fit the constants to them. Outside our DFT code they also relax the atoms, and they correct VASP's stress for its cutoff."}, "notes": ["Our DFT code strained the relaxed crystal, in PBE."], "structure": {"cell": {"a": 11.142, "b": 7.386, "c": 9.935, "beta": 98.51}, "sites": [["Cu", "4a", 0, 0, 0], ["Cu", "4e", 0, 0.1608, 0.25], ["Cu", "8f", 0.1016, 0.4726, 0.2041], ["Cu", "8f", 0.1932, 0.0047, 0.8903], ["Sn", "4e", 0, 0.7996, 0.25], ["Sn", "8f", 0.1085, 0.3367, 0.4716], ["Sn", "8f", 0.2135, 0.1554, 0.1426]], "relaxed_in": "PBE", "starting_structure": "a measured one from the Crystallography Open Database"}, "values": {"bulk_modulus_in_GPa": 81, "shear_modulus_in_GPa": 35, "Young's_modulus_in_GPa": 92}, "notes_on_the_results": {"notes": ["Elastic constants in GPa (atoms relaxed under strains of about 2%, x along a and y in the plane of a and b): C₁₁ = 135, C₁₂ = 56.2, C₁₃ = 53.3, C₂₂ = 130, C₂₃ = 57.7, C₃₃ = 126, C₄₄ = 29.7, C₅₅ = 37.6, C₆₆ = 34.5, C₁₅ = −6.8, C₂₅ = 4.6, C₃₅ = −0.5, C₄₆ = −0.9.", "A polycrystal, by Hill's mean: bulk modulus 80.6 GPa, shear modulus 35.0 GPa, Young's modulus 91.7 GPa, Poisson's ratio 0.31."]}, "run_times": {"this_calculation": ["Our DFT code, PBE relaxation in a fixed cell for the elastic constants, 8 runs (22 atoms, 384 k-points): from 1.9 min (4 steps) to 6.2 min (5 steps) on 16 vCPUs, summing to 31 min."]}}